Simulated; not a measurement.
{"formula": "BiInSn2Br8", "space_group": "P-1", "property": "Bader charges", "method": {"name": "r²SCAN+rVV10, with Bader's analysis of the density", "program": "our DFT code", "known_error": "In our tests on over 100 crystals, our DFT code's and VASP's mean charges of an element differed by 0.01 e in the median, and by about 0.3 e at most, in perchlorates, where our DFT code's match a calculation with all the electrons."}, "notes": ["A Bader charge is not an oxidation state: in a salt it's usually smaller, and in an alloy it also counts how the atoms share the space.", "Our own script averages the atoms' charges, and gives any maximum of the density on a bond between two like atoms of a non-metal or metalloid to those atoms.", "The values leave out spin–orbit coupling.", "The remaining notes are on the crystal's structure and ground state.", "Without spin–orbit coupling, the gap in r²SCAN+rVV10 of a compound of Pb, Bi or Po can be far wider than the real one, as it is in PbTe and Bi₂Te₃.", "With spin–orbit coupling a gap in r²SCAN+rVV10 is usually too narrow, so it needn't be nearer the real one than the gap without."], "structure": {"cell": {"a": 6.606, "b": 7.068, "c": 9.205, "alpha": 85.66, "beta": 87.16, "gamma": 89.85}, "sites": [["Bi", "1a", 0, 0, 0], ["In", "1b", 0, 0, 0.5], ["Sn", "2i", 0.5117, 0.5017, 0.7446], ["Br", "2i", 0.2463, 0.8413, 0.7761], ["Br", "2i", 0.2398, 0.3423, 0.9752], ["Br", "2i", 0.2661, 0.8595, 0.2219], ["Br", "2i", 0.2564, 0.373, 0.5512]], "relaxed_in": "r²SCAN+rVV10", "starting_structure": "a calculated one from the Alexandria database"}, "values": {"mean_charges_e": {"Bi": 1.53, "In": 0.76, "Sn": 1.21, "Br": -0.59}, "mean_basin_volumes_Å3": {"Bi": 22.3, "In": 31.7, "Sn": 25.5, "Br": 39.2}}, "ground_state": {"method": "r²SCAN+rVV10", "program": "our DFT code", "energy_above_hull_meV_per_atom": 87, "magnetic_order": "none"}, "notes_on_the_results": {"notes": ["The basins leave out 2% of the cell, where the density is under 0.001 electrons per bohr³."]}, "run_times": {"this_property": ["Our DFT code, r²SCAN+rVV10 single point with Bader charges (12 atoms, 96 k-points): 27 s on 16 vCPUs (Intel Xeon)."]}}